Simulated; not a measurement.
{"formula": "ZnTe", "space_group": "F-43m", "property": "the optical frequencies, with the atoms that move in each", "method": {"name": "lattice dynamics at Γ, starting from the crystal as relaxed in BLYP", "program": "our DFT code", "run_in": "BLYP", "as_run": ["Our DFT code calculated the vibrations at Γ by perturbation theory in BLYP, for the relaxed crystal."], "in_general": "The harmonic frequencies at the zone centre of the primitive cell are calculated in the ground state's own method and magnetic order, for a metal or an insulator. They leave out the longitudinal shift, anharmonicity and the rest of the zone, so they can't show that a crystal is stable. Against 15 or more crystals' measurements, r²SCAN's and HSE06's highest frequency was typically 2 or 3% off, more if soft. Our DFT code gives the force constants, or VASP the forces on displaced atoms, from which our own scripts take them. The scripts impose the crystal's symmetry and the acoustic sum rule, and find the modes."}, "notes": ["Our DFT code calculated the vibrations at Γ by perturbation theory in BLYP, for the relaxed crystal."], "values": {"lowest_optical_vibration_at_Γ_in_cm⁻¹": 152, "highest_vibration_at_Γ_without_the_longitudinal_shift_in_cm⁻¹": 152}, "structure": {"cell": {"a": 6.315}, "sites": [["Zn", "4a", 0, 0, 0], ["Te", "4c", 0.25, 0.25, 0.25]], "relaxed_in": "BLYP", "starting_structure": "a measured one from the Crystallography Open Database"}, "notes_on_the_results": {"notes": ["Optical vibrations at Γ in cm⁻¹: 152 (×3). Its kinetic energy is 66% Zn and 34% Te. In a polar crystal these are the transverse frequencies.", "Each element's frequency in cm⁻¹, if one of its atoms moved in every primitive cell, all in step, with the other atoms held, as a root mean square over sites and directions: Zn 123 and Te 88. The root mean square of all the frequencies at Γ, with the three acoustic ones as zero, is 107 cm⁻¹."]}, "run_times": {"this_calculation": ["Our DFT code, BLYP DFPT Γ-point phonons with their ground state (2 atoms, 9×9×9 k-mesh): 6 s on 4 vCPUs (Intel Xeon)."]}}